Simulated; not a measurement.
{"formula": "Zr3Ni12Ga", "space_group": "P4/mmm", "property": "electric field gradients and quadrupole couplings", "method": {"name": "r²SCAN", "program": "our DFT code", "known_error": "In our tests on 74 crystals, none a known magnet or with a U, 83 quadrupole couplings lay typically 10% from the measured ones, but small ones can be far off, and in four salts with nearly degenerate d orbitals Fe's Mössbauer splittings were mostly 1.6 to 3 times too large."}, "notes": ["The gradients are for atoms at rest. Vzz is the tensor's principal value of largest size. A coupling is the size of eQVzz/h, for the isotope's tabulated quadrupole moment Q (Stone, IAEA, INDC(NDS)-0833, 2021). A site's number counts its element's sites in the structure's order.", "The gradients are those of the magnetic state, whose order, uneven filling of the orbitals or slight distortion can give a site a gradient or an asymmetry that the structure's symmetry forbids. Where it makes a site's atoms differ, the largest is given. An NQR line leaves out the hyperfine field of that order, which would split it."], "caution": "Some of these results are doubtful; see the notes after them.", "structure": {"cell": {"a": 3.693, "c": 14.505}, "sites": [["Zr", "1a", 0, 0, 0], ["Zr", "2g", 0, 0, 0.259], ["Ni", "1c", 0.5, 0.5, 0], ["Ni", "1d", 0.5, 0.5, 0.5], ["Ni", "2h", 0.5, 0.5, 0.2563], ["Ni", "4i", 0, 0.5, 0.1282], ["Ni", "4i", 0, 0.5, 0.3856], ["Ga", "1b", 0, 0, 0.5]], "relaxed_in": "r²SCAN", "starting_structure": "a calculated one from the Alexandria database"}, "values": {"sites": {"Zr1": {"Vzz_1e21_V_per_m2": 0.22, "asymmetry": 0.0, "isotope": "91Zr", "quadrupole_coupling_size_MHz": 0.932, "highest_NQR_line_MHz": 0.28}, "Zr2": {"Vzz_1e21_V_per_m2": 0.97, "asymmetry": 0.0, "isotope": "91Zr", "quadrupole_coupling_size_MHz": 4.11, "highest_NQR_line_MHz": 1.23}, "Ni1": {"Vzz_1e21_V_per_m2": -4.01, "asymmetry": 0.0, "isotope": "61Ni", "quadrupole_coupling_size_MHz": 15.7, "highest_NQR_line_MHz": 7.86}, "Ni2": {"Vzz_1e21_V_per_m2": -2.63, "asymmetry": 0.0, "isotope": "61Ni", "quadrupole_coupling_size_MHz": 10.3, "highest_NQR_line_MHz": 5.15}, "Ni3": {"Vzz_1e21_V_per_m2": -3.92, "asymmetry": 0.0, "isotope": "61Ni", "quadrupole_coupling_size_MHz": 15.3, "highest_NQR_line_MHz": 7.67}, "Ni4": {"Vzz_1e21_V_per_m2": -3.53, "asymmetry": 0.1, "isotope": "61Ni", "quadrupole_coupling_size_MHz": 13.8, "highest_NQR_line_MHz": 6.92}, "Ni5": {"Vzz_1e21_V_per_m2": -3.2, "asymmetry": 0.17, "isotope": "61Ni", "quadrupole_coupling_size_MHz": 12.5, "highest_NQR_line_MHz": 6.29}, "Ga": {"Vzz_1e21_V_per_m2": -0.45, "asymmetry": 0.0, "Vzz_axis": "along c", "isotope": "69Ga", "quadrupole_coupling_size_MHz": 1.84, "highest_NQR_line_MHz": 0.922}}}, "ground_state": {"method": "r²SCAN", "program": "our DFT code", "energy_above_hull_meV_per_atom": 19, "magnetic_order": "ferromagnetic", "kind_of_order_is_decided_in_this_method": false}, "notes_on_the_results": {"notes": ["By Löwdin's projections, Ga's p orbital along the axis of Vzz holds 0.91 electrons, and the two across it 0.88 each on average. These counts move charge from anions to cations, so they compare only between sites with like neighbours, and to about 0.03 electron. In our tests an imbalance of under 0.2 electron followed the gradient poorly.", "The gradient at Ni1, Ni2, Ni3, Ni4 and Ni5 is less sure than the known error says. In our repeats of gradients over 0.3 × 10²¹ V/m² that passed our other checks, our DFT code's and VASP's sizes differed by over a quarter at 17 of 48 sites of Ni and 12 of 44 of Ir, against 4% of all others.", "At Zr1, Zr2, Ni1, Ni2, Ni3, Ni4 and Ni5, a coarser mesh of k-points may change the gradient by up to a quarter, or by 0.04 × 10²¹ V/m² where it is small.", "The remaining notes are on the crystal's structure and ground state.", "The magnetic order is undecided, since the lowest states are too close to rank with confidence. DFT often gives a metal weak moments that the real one lacks, so this one's may not be real."]}, "run_times": {"this_property": ["Our DFT code, r²SCAN single point with electric field gradients, 2 runs (16 atoms, spin-polarised): 2.0 min (484 k-points) and 3.1 min (864 k-points) on 16 vCPUs (Intel Xeon).", "Our DFT code, r²SCAN single point (16 atoms, 1,176 k-points, spin-polarised): 1.9 min on 16 vCPUs (AMD EPYC).", "Together these used 1.9 vCPU-hours."]}}